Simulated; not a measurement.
{"film": "amorphous In–Ga oxide (In:Ga = 3:1)", "defect": "one or two trapped holes", "series": "Trapped holes in amorphous In–Ga oxide (In:Ga = 3:1), from site to site", "method": "Plane-wave PAW DFT in our DFT code, at the one k-point (¼, ¼, ¼) and at the film's own fixed lattice. r²SCAN found the structures, with the middle of a smooth cutoff at 330 eV in the searches and then at 540 eV. HSE06, DD-PBE0 and HISS are single points at those structures, at 510 eV. DD-PBE0 has 1/ε∞ = 0.255 of exact exchange, by the film's calculated ε∞, and HISS is a double range-separated hybrid. An even number of electrons was relaxed without spin, and then tested for a lower magnetic state in r²SCAN, but not in the hybrids. \"HSE06, relaxed\" is no single point, but has each structure converged again in HSE06. At each charge DFT relaxed starting structures about the site. Where a first round of those gave a form of the wanted sort, with an even number of electrons, a learned potential proposed more. The lowest form of that sort was taken, which needn't be the lowest in the cell. Where hops were searched, it then settled, step by step, into any lower minimum that it reaches with its charge kept, either over less than 0.2 eV or, if that minimum is no hop away, by a way no higher than its lowest hop. The film wasn't annealed about it. No atom comes or goes, and charge 0 is the perfect film. At +2 two O are bonded, as a peroxide. The first starts lay within about 3.5 Å of the chosen O, and were followed wherever they relaxed to. At +1 one hole is trapped, within 4.2 Å of the chosen O, and may lie on other atoms. A single hole counts as trapped if two atoms have at least 0.45 of its spin in r²SCAN, by Hirshfeld's moments. r²SCAN tends to spread a hole, and to distort the film too little about it. It may find none where a hybrid would, and the hybrids' single points may bind one too weakly. That, or a missed form, would make the correlation energy U too low. So a hole was also relaxed in HSE06 directly, with the metals pushed back from one O near the defect, and the spin set there. It began from r²SCAN's lowest minimum, or from the form with no hole, and r²SCAN's starts may include its result. In \"HSE06, relaxed\", levels and comparisons between sites take the lower of the two forms, unless that hole went over 4.2 Å away. Where it's over 0.1 eV the lower, those comparisons leave out the other methods' values that involve this charge, as a film's means always do. They leave out those values in every method where HSE06's hole didn't stay at the defect, and r²SCAN's lies over 0.2 eV above one that spread or went elsewhere. A formation energy has the Fermi level at the same method's conduction edge and has Kumagai and Oba's correction for a charge's images. A level (q/q′) is the Fermi level at which those charges' lowest forms tie. Unless they say otherwise, levels are counted from the same method's conduction edge in the perfect cell, with its atoms at rest, so a positive one is in the band. The valence edge is that cell's highest filled level, and a level under it means that the holes would rather be in the band. Two charges' forms may lie at different places, and what is calculated from both then includes the energy of that move. The edges are from a 2×2×2 mesh through Γ. Electrons that spread over more than a quarter of the atoms are the band's, and give no value. Atoms' charges and spins, lengths and harmonic wavenumbers are r²SCAN's, the last with all but the defect's own atoms held. A free energy adds the ideal gases, those atoms' modes and an O₂'s spin states, less the chosen O's three modes for each O of the film that those atoms include or replace, and no other change in the film's vibrations or edges. To see whether the glass itself had relaxed, each of r²SCAN's forms was undone and relaxed, which can miss a gain. A form one hop away wasn't, and may include one. It's the end of a hop that was recorded, and others may end lower. In, Ga and Zn count as bonded to O, F or N within 2.65, 2.35 and 2.5 Å, and to Cl within 0.35 more. Two anions are bonded within 2.1 Å, or 2.3 with Cl. A metal's count of O leaves out an added O₂. Its bond to O is broken or made if it passes that length by 0.15 Å on both sides. Coordinates are in Å from the middle of the defect's anions, or from the O that has most of a lone hole, as are a form's distances to the chosen site and to other forms. The film's change leaves out any atom that is added or taken out, with its bonds.", "film's_making": "The film is modelled by 8 cubic, periodic and stoichiometric cells of 180 atoms, with no surface and no hydrogen of their own. A learned potential cooled each from a melt, at 10 K/ps from 1,900 to 700 K, at no pressure. r²SCAN relaxed the cells to zero pressure, though a cube keeps a shear stress of about 1 GPa, and aged them: it put a vacancy (neutral, and +2) or a proton at each O, or a hydride beside each metal atom, relaxed, undid that and relaxed again, and kept any form that was over 0.04 eV lower with no O–O or metal–metal bond. A wider search can still find lower ones. A sputtered or ALD film isn't made so, and its structure may differ.", "known_errors": "At 30 sites of ten such defects in three compositions, r²SCAN's search was repeated with up to twice the starts and other random shakes. Of their 55 forms, 51 kept their energy within 0.05 eV. The other four differed by 0.3 to 0.5 eV (20 to 35% of r²SCAN's mean gap), two each way, so a search can miss a lower form. In cells four times as large, relaxed again in r²SCAN at the lower cutoff and with no new search, 55 formation energies moved by 0.13 eV, and 39 levels by 0.12 (root mean squares; both about 9% of that gap). Those of charged added O, of two holes and of two trapped electrons moved by up to 0.5. One lone hole spread further there. At the same structures, 16 r²SCAN levels differed in VASP by 0.04 eV, and 47 formation energies by 0.08 (root mean squares; 3 and 6% of that gap). From each method's conduction edge, 27 two-electron levels of added O, and of N, F or Cl in an O's place, lay on average 0.60 eV higher in r²SCAN than in the RPA with G₀W₀'s edge, and 0.42 higher in HSE06 (20 and 14% of G₀W₀'s gap). DD-PBE0's and HISS's differed from the RPA's by 2 and 4% of it (root mean squares).", "lab_check": "No energy or level of this defect in an amorphous film was compared with a measurement, so those and their trends with composition are unchecked. We found no sound measured energy of a peroxide of In, Ga or Zn. In crystals, the enthalpies of making Li₂O₂, SrO₂ and BaO₂ from their metals' oxides and O₂ were compared with measured ones, at 298 K and with r²SCAN's harmonic modes. HSE06's were too high by 0.29 eV for each added O (a root mean square; 49% of their size), which misses our bar of 0.2 eV, DD-PBE0's by 49%, HISS's by 41% and r²SCAN's by 27%. HSE06's changes between metals were off by 17% of the measured changes, within our bar of 50%. In crystalline β-Ga₂O₃ a spin resonance is put down to a hole that traps itself on one O, though that is disputed. r²SCAN's search found none there, which is a miss. HSE06's direct relaxation was added after that, and so doesn't count, but traps one, with its level 0.14 eV (3% of the gap) over the valence edge. HSE06's gap of amorphous InGaZnO₄ is 21% under measured ones, and DD-PBE0's and HISS's are 8 to 9% over.", "cell": {"atoms": "In54 Ga18 O108", "side_Å": 13.26, "film's_density_g/cm³": 6.51}, "site": "cell 4, site 136, an O that was chosen for having the largest share of its cell's highest filled level in r²SCAN", "that_O_in_the_perfect_film": {"its_metals_(and_how_many_O_each_has)": "Ga at 2.03 Å (5 O), In at 2.08 Å (6 O), In at 2.08 Å (6 O)", "Bader_charge_e": -1.3, "electron's_potential_energy_over_the_mean_at_O_eV": 0.73, "atoms_within_3.5_Å_of_it_xyz": "O 0.00 0.00 0.00; Ga 1.39 -0.50 1.38; In -1.18 -1.68 0.30; In -0.38 1.03 -1.77; O 0.38 -2.00 1.80; O 1.16 1.22 2.20; Ga 1.75 -1.49 -1.54; O 0.15 -2.35 -1.50; O 2.65 -0.97 0.00; O 1.69 0.20 -2.31; O 0.06 2.84 -0.64; O -2.51 1.41 -1.18; O -2.79 -0.86 1.38; O -2.03 2.11 1.62; In 1.62 2.84 1.00"}, "cell's_gap_eV": {"r²SCAN": 1.29, "HSE06": 2.25, "DD-PBE0": 2.99, "HISS": 3.19, "HSE06, relaxed": 2.3}, "calculated_static_permittivity_in_the_correction": 15.0, "charges": [{"charge": "+2", "starting_structures": "47", "it_is": "a peroxide ion", "bonds": ["O–O at 1.480 Å"], "its_anions": [{"atom": "O", "its_metals_(and_how_many_O_each_has)": "Ga at 1.91 Å (4 O), In at 2.27 Å (6 O)", "Bader_charge_e": -0.72}, {"atom": "O", "its_metals_(and_how_many_O_each_has)": "In at 2.17 Å (5 O), In at 2.20 Å (6 O)", "Bader_charge_e": -0.69}], "from_the_chosen_site_Å": 2.12, "film's_change": {"furthest_move": "O by 1.76 Å", "move_over_0.5_Å": "2 O and 1 In", "bonds_broken": "4 In–O and 1 Ga–O", "bonds_made": "2 In–O"}, "atoms_within_3.5_Å_xyz": "O 0.47 -0.56 -0.14; O -0.47 0.56 0.14; Ga 2.22 0.19 -0.02; In -1.32 -0.17 2.00; In -0.07 2.57 -0.66; In 0.05 -2.21 -1.65; O 2.02 1.92 -0.53; O -2.74 -0.90 0.29; In -2.73 0.17 -1.59; O 0.42 -0.39 3.15; O -1.67 -1.38 -2.52; O 2.85 0.34 1.71; O -1.15 -2.23 2.22; O -1.65 1.95 -2.18; Ga -2.18 -2.60 0.76", "its_own_atoms'_wavenumbers_cm⁻¹": [875, 538, 490, 274, 227, 217], "formation_energy_eV": {"r²SCAN": 2.18, "HSE06": 2.35, "DD-PBE0": 2.99, "HISS": 3.15, "HSE06, relaxed": 2.42}, "of_which_the_images'_correction_in_r²SCAN_eV": 0.38}, {"charge": "+1", "starting_structures": "11, of which 3 trapped their charge on other atoms", "atoms_with_at_least_0.1_of_the_hole's_spin": [{"atom": "O", "its_metals_(and_how_many_O_each_has)": "In at 2.11 Å (6 O), In at 2.11 Å (6 O)", "Bader_charge_e": -0.91, "spin": 0.63}, {"atom": "O", "its_metals_(and_how_many_O_each_has)": "Ga at 1.84 Å (4 O), In at 2.14 Å (6 O), In at 2.44 Å (6 O)", "Bader_charge_e": -1.17, "spin": 0.25, "from_the_first_Å": 2.41}], "from_the_chosen_site_Å": 0.31, "film's_change": {"furthest_move": "In by 0.38 Å", "bonds_broken": "1 In–O", "bonds_made": "1 In–O"}, "atoms_within_3.5_Å_xyz": "O 0.00 0.00 0.00; In -1.24 -1.57 0.68; In -0.32 1.21 -1.71; Ga 1.54 -0.48 1.76; O 0.23 -2.07 -1.21; Ga 1.87 -1.24 -1.31; O 1.04 1.26 2.25; O 0.37 -1.84 2.07; O 1.81 0.43 -2.11; O 2.69 -0.86 0.31; O 0.12 2.89 -0.41; O -2.45 1.56 -0.95; O -2.80 -0.66 1.67", "formation_energy_eV": {"r²SCAN": 1.26, "HSE06": 1.53, "DD-PBE0": 1.85, "HISS": 1.93}, "of_which_the_images'_correction_in_r²SCAN_eV": 0.09, "the_hole_as_it_relaxed_in_HSE06_directly,_with_that_method's_lengths_and_spins": {"atoms_with_at_least_0.1_of_the_hole's_spin": [{"atom": "O", "its_metals_(and_how_many_O_each_has)": "Ga at 1.88 Å (5 O), In at 2.13 Å (6 O)", "spin": 0.68}, {"atom": "O", "its_metals_(and_how_many_O_each_has)": "In at 2.04 Å (5 O), In at 2.09 Å (5 O), Ga at 2.13 Å (5 O)", "spin": 0.26, "from_the_first_Å": 2.28}], "from_the_chosen_site_Å": 3.0, "from_the_other_charges'_forms_Å": {"+2": 1.2}, "film's_change": {"furthest_move": "O by 0.88 Å", "move_over_0.5_Å": "1 O", "bonds_broken": "1 In–O and 1 Ga–O", "bonds_made": "1 Ga–O"}, "formation_energy_eV": {"HSE06, relaxed": 1.55}}}], "between_the_charges'_forms_in_r²SCAN_Å": {"+2 and +1": 1.8}, "levels_from_the_conduction_edge_eV": {"(+2/0)": {"r²SCAN": -1.09, "HSE06": -1.17, "DD-PBE0": -1.5, "HISS": -1.58, "HSE06, relaxed": -1.21}, "(+2/+1)": {"r²SCAN": -0.92, "HSE06": -0.82, "DD-PBE0": -1.14, "HISS": -1.22, "HSE06, relaxed": -0.87}, "(+1/0)": {"r²SCAN": -1.26, "HSE06": -1.53, "DD-PBE0": -1.85, "HISS": -1.93, "HSE06, relaxed": -1.55}}, "those_levels_over_the_valence_edge_eV": {"(+2/0)": {"r²SCAN": 0.2, "HSE06": 1.08, "DD-PBE0": 1.49, "HISS": 1.61, "HSE06, relaxed": 1.09}, "(+2/+1)": {"r²SCAN": 0.37, "HSE06": 1.43, "DD-PBE0": 1.85, "HISS": 1.96, "HSE06, relaxed": 1.42}, "(+1/0)": {"r²SCAN": 0.04, "HSE06": 0.73, "DD-PBE0": 1.14, "HISS": 1.26, "HSE06, relaxed": 0.75}}, "correlation_energy_U,_the_second_electron's_level_less_the_first's_eV": {"r²SCAN": -0.34, "HSE06": -0.71, "DD-PBE0": -0.71, "HISS": -0.7, "HSE06, relaxed": -0.67}, "notes": ["At charge +1, relaxing in HSE06 led to another structure, with a move of 0.6 Å, so that has no value."], "note_on_the_runs": "A run of rough relaxations has up to four, with the time of all and the steps of the longest.", "run_times": ["rough r²SCAN relaxations of a search, in our DFT code, 25 runs (180 atoms): 139 to 2,091 s each on 4 vCPUs (AMD EPYC, Intel Xeon).", "relaxations with a learned potential, and not DFT (180 atoms): 7 s on one shared H100.", "r²SCAN relaxation and single point, in our DFT code, 3 runs (180 atoms): 251 to 504 s each on 8 vCPUs (AMD EPYC, AMD EPYC 9755).", "single points in HSE06, DD-PBE0, HISS, with the search for lower states, in our DFT code, 2 runs (180 atoms): 56 to 120 s each on one H100.", "HSE06 relaxation and single point, in our DFT code, 3 runs (180 atoms): 23 to 108 s each on one H100.", "r²SCAN force constants by finite differences, in our DFT code, 2 runs (180 atoms): 295 to 454 s each on 8 vCPUs (AMD EPYC).", "r²SCAN relaxation and single point, in our DFT code (180 atoms): 12 s on one H200.", "rough r²SCAN relaxations of a search, in our DFT code (180 atoms): 8 s on one H200.", "single points in HSE06, DD-PBE0, HISS, with the search for lower states, in our DFT code (180 atoms): 41 s on one H200.", "HSE06 relaxation and single point, in our DFT code (180 atoms): 24 s on one H200.", "single points in r²SCAN, HSE06, DD-PBE0, HISS, with the search for lower states, in our DFT code (180 atoms): 150 s on one H200.", "single points in HSE06, with the search for lower states, in our DFT code (180 atoms): 41 s on one H200."]}